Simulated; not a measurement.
{"formula": "K6BrCl5", "space_group": "C2/m", "property": "Bader charges", "method": {"name": "r²SCAN+rVV10, with Bader's analysis of the density", "program": "our DFT code", "known_error": "In our tests on over 100 crystals, our DFT code's and VASP's mean charges of an element differed by 0.01 e in the median, and by about 0.3 e at most, in perchlorates, where our DFT code's match a calculation with all the electrons."}, "notes": ["A Bader charge is not an oxidation state: in a salt it's usually smaller, and in an alloy it also counts how the atoms share the space.", "Our own script averages the atoms' charges, and gives any maximum of the density on a bond between two like atoms of a non-metal or metalloid to those atoms.", "The remaining notes are on the crystal's structure and ground state.", "The gap of a halide in r²SCAN+rVV10 is typically 25 to 35% too narrow, by our tests."], "values": {"mean_charges_e": {"K": 0.85, "Br": -0.82, "Cl": -0.85}, "mean_basin_volumes_Å3": {"K": 21.4, "Br": 45.7, "Cl": 39.7}}, "structure": {"cell": {"a": 7.701, "b": 13.336, "c": 7.697, "beta": 109.48}, "sites": [["K", "4i", 0.2565, 0, 0.7455], ["K", "8j", 0.2446, 0.3293, 0.7461], ["Br", "2a", 0, 0, 0], ["Cl", "2d", 0, 0.5, 0.5], ["Cl", "4g", 0, 0.3333, 0], ["Cl", "4h", 0, 0.1648, 0.5]], "relaxed_in": "r²SCAN+rVV10", "starting_structure": "a calculated one from the Alexandria database"}, "ground_state": {"method": "r²SCAN+rVV10", "program": "our DFT code", "energy_above_hull_meV_per_atom": 3, "magnetic_order": "none"}, "run_times": {"this_property": ["Our DFT code, r²SCAN+rVV10 single point with Bader charges (12 atoms, 5×5×5 k-mesh): 9 s on 16 vCPUs (Intel Xeon)."]}}